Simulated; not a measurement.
{"formula": "HeSiO2", "space_group": "R-3c", "property": "orbital make-up of the electronic states", "method": {"name": "r²SCAN, with Löwdin's projections of the states", "program": "our DFT code", "known_error": "In our tests on 61 crystals, our DFT code and VASP agreed within 0.05 eV on a centre and 1 point on a share nine times in ten, but another choice of orbitals often changes a share by 10 to 60% of itself, and typically moves a centre by 0.1 eV, or by 0.3 for an early metal's d and 0.7 for a metal's p."}, "notes": ["Our DFT code projects the states on free atoms' orbitals, made orthogonal by Löwdin's method, and our own script averages over energy, so counts and shares are approximate.", "A shell's centre is the mean energy of the middle 80% of its filled states, over all its element's atoms, and its marks are the means around their 10% and 90% points. Its count includes its share of the bonds, so a formally empty shell has one too.", "What a shell has below the lowest energy that is counted, as in the 2s bands of N, O and F, is left out, so its count can be short.", "Energies are from the valence-band top, and states are counted down to −12 eV. A shell may have gaps between its marks, so its centre is a mean and needn't be a level. Weight in a distant band can pull a mark far out, and the centre too.", "The shares of the highest filled and the lowest empty state are means over any states that are degenerate with them. Those within 0.3 eV can differ, since a flatter band nearby can outweigh that state.", "The remaining notes are on the crystal's structure and ground state.", "The gap in r²SCAN is typically 20 to 30% too narrow, by our tests."], "caution": "Some of these results are doubtful; see the notes after them.", "values": {"filled_shells": {"Si 3p": {"electrons_per_atom": 0.9, "centre_eV": -4.9, "lower_mark_eV": -7.7, "upper_mark_eV": -1.9}, "O 2p": {"electrons_per_atom": 5.2, "centre_eV": -2.86, "lower_mark_eV": -7.1, "upper_mark_eV": -0.5}}, "shares_within_0.3_eV_of_the_valence_band_top_percent": {"O 2p": 99, "the rest": 1}, "shares_within_0.3_eV_of_the_conduction_band_bottom_percent": {"Si 3p": 5, "O 2p": 2, "the rest": 94}, "shares_of_the_highest_filled_state_percent": {"O 2p": 99, "the rest": 1}, "shares_of_the_lowest_empty_state_percent": {"O 2p": 1, "the rest": 99}}, "structure": {"cell": {"a": 5.164, "c": 25.705}, "sites": [["He", "12c", 0, 0, 0.1825], ["Si", "12c", 0, 0, 0.0624], ["O", "6b", 0, 0, 0], ["O", "18e", 0.4479, 0, 0.25]], "relaxed_in": "r²SCAN", "starting_structure": "a calculated one from the Materials Project"}, "ground_state": {"method": "r²SCAN", "program": "our DFT code", "energy_above_hull_meV_per_atom": 19, "magnetic_order": "none"}, "notes_on_the_results": {"notes": ["The rest of the states lies in shells that aren't named, such as most elements' outer s, or in no orbital, as between the atoms. At the conduction-band bottom it is so large that the named shells are a poor description."]}, "run_times": {"this_property": ["Our DFT code, r²SCAN single point with density of states (16 atoms, 6×6×6 k-mesh, 13×13×13 k-mesh for the density of states): 25 s on 16 vCPUs (Intel Xeon)."]}}